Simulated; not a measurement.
{"formula": "Mg2FeRh4Ge", "space_group": "P4/mmm", "property": "band gap", "method": {"name": "HSE06, without phonons or spin–orbit coupling", "program": "dft", "known_error": "In our tests HSE06 closed several narrow gaps, of up to 0.3 eV, and an optical one of 0.75 eV. A zero can also be false where the real crystal has a lower symmetry."}, "notes": ["The remaining notes are on the crystal's structure and ground state.", "r²SCAN puts the magnetic metals Cr, Fe and Co too low in energy beside many of their compounds, so one that has been made can seem unstable, most of all where that element is among its competing phases.", "r²SCAN can give a metal moments that are too large, or that the real one lacks, and can choose the wrong order."], "values": {"band_gap_eV": 0.0}, "structure": {"cell": {"a": 4.277, "c": 6.055}, "sites": [["Mg", "1a", 0, 0, 0], ["Mg", "1d", 0.5, 0.5, 0.5], ["Fe", "1b", 0, 0, 0.5], ["Rh", "4i", 0, 0.5, 0.2469], ["Ge", "1c", 0.5, 0.5, 0]], "relaxed_in": "r²SCAN", "starting_structure": "a calculated one from the Open Quantum Materials Database"}, "ground_state": {"method": "r²SCAN", "program": "dft", "energy_above_hull_meV_per_atom": 13, "band_gap_eV": 0.0, "magnetic_order": "ferromagnetic"}, "notes_on_the_results": {"notes": ["Neither spin has a gap at the Fermi level in HSE06."]}, "run_times": {"this_property": ["HSE06 single point with band energies (8 atoms, 245 k-points, bands at 13 k-points, spin-polarised): 42 s on 16 vCPUs (AMD EPYC).", "HSE06 single point (8 atoms, 245 k-points, spin-polarised): 99 s on 16 vCPUs (Intel Xeon).", "Together these used 38 vCPU-minutes."]}}